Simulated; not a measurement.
{"formula": "Na3AlS3", "space_group": "P2_1/c", "property": "orbital make-up of the electronic states", "method": {"name": "r²SCAN, with Löwdin's projections of the states", "program": "our DFT code", "known_error": "In our tests on 61 crystals, our DFT code and VASP agreed within 0.05 eV on a centre and 1 point on a share nine times in ten, but another choice of orbitals often changes a share by 10 to 60% of itself, and typically moves a centre by 0.1 eV, or by 0.3 for an early metal's d and 0.7 for a metal's p."}, "notes": ["Our DFT code projects the states on free atoms' orbitals, made orthogonal by Löwdin's method, and our own script averages over energy, so counts and shares are approximate.", "A shell's centre is the mean energy of the middle 80% of its filled states, over all its element's atoms, and its marks are the means around their 10% and 90% points. Its count includes its share of the bonds, so a formally empty shell has one too.", "Energies are from the valence-band top, and states are counted down to −17 eV. A shell may have gaps between its marks, so its centre is a mean and needn't be a level. Weight in a distant band can pull a mark far out, and the centre too.", "The shares of the highest filled and the lowest empty state are means over any states that are degenerate with them. Those within 0.3 eV can differ, since a flatter band nearby can outweigh that state.", "The remaining notes are on the crystal's structure and ground state.", "The gap in r²SCAN is typically 20 to 30% too narrow, by our tests."], "caution": "Some of these results are doubtful; see the notes after them.", "values": {"filled_shells": {"Al 3p": {"electrons_per_atom": 1.7, "centre_eV": null, "lower_mark_eV": null, "upper_mark_eV": -1.7}, "S 3p": {"electrons_per_atom": 5.1, "centre_eV": -1.33, "lower_mark_eV": -3.4, "upper_mark_eV": -0.2}}, "shares_within_0.3_eV_of_the_valence_band_top_percent": {"S 3p": 98, "the rest": 2}, "shares_within_0.3_eV_of_the_conduction_band_bottom_percent": {"S 3p": 4, "the rest": 95}, "shares_of_the_highest_filled_state_percent": {"S 3p": 99, "the rest": 1}, "shares_of_the_lowest_empty_state_percent": {"S 3p": 1, "the rest": 99}}, "structure": {"cell": {"a": 7.156, "b": 6.866, "c": 14.49, "beta": 119.14}, "sites": [["Na", "4e", 0.0678, 0.0347, 0.2904], ["Na", "4e", 0.2689, 0.5091, 0.6136], ["Na", "4e", 0.3035, 0.0093, 0.6002], ["Al", "4e", 0.3366, 0.6384, 0.4192], ["S", "4e", 0.0542, 0.7476, 0.9263], ["S", "4e", 0.3438, 0.7362, 0.2752], ["S", "4e", 0.3528, 0.1963, 0.9307]], "relaxed_in": "r²SCAN", "starting_structure": "a calculated one from the Materials Cloud three-dimensional crystals database, as copied in the data set Massive Atomic Diversity"}, "ground_state": {"method": "r²SCAN", "program": "our DFT code", "energy_above_hull_meV_per_atom": 0, "magnetic_order": "none"}, "notes_on_the_results": {"notes": ["Part of Al 3p lies far down, among the s bands, which pull its lower mark down to −11.6 eV, and can pull its centre too, which comes out at −5.75 eV, so neither is given as a value.", "The rest of the states lies in shells that aren't named, such as most elements' outer s, or in no orbital, as between the atoms. At the conduction-band bottom it is so large that the named shells are a poor description. Most metals' empty p shells aren't projected on, so their neighbours' counts and shares take in part of that weight."]}, "run_times": {"this_property": ["Our DFT code, r²SCAN single point with density of states (28 atoms, 48 k-points, 320-point k-mesh for the density of states): 52 s on 16 vCPUs (AMD EPYC)."]}}